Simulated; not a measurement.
{"formula": "ScZrAl2", "space_group": "P4/mmm", "property": "magnetic moments under pressure", "method": {"name": "r²SCAN, from cells of slightly less and more volume with the shape and atoms relaxed, at 0 K", "program": "dft", "known_error": "In our tests of r²SCAN on three strongly magnetic metals, the net moment's fall with pressure was within 12% of the measured one in two of them, but three times too small in YFe₂, and in 29 crystals whose d ln m/d ln V was 1 or more, another meta-GGA found no magnetic order in half, and typically differed by a factor of two in the rest."}, "caution": "Some of these results are doubtful; see the notes after them.", "values": {"log_moment_slope_with_log_volume": 1.78, "hydrostatic_bulk_modulus_GPa": 93.7}, "structure": {"cell": {"a": 3.035, "c": 8.38}, "sites": [["Sc", "1a", 0, 0, 0], ["Zr", "1b", 0, 0, 0.5], ["Al", "2h", 0.5, 0.5, 0.2511]], "relaxed_in": "r²SCAN", "starting_structure": "a calculated one from the Alexandria database"}, "ground_state": {"method": "r²SCAN", "program": "dft", "energy_above_hull_meV_per_atom": 39, "magnetic_order": "antiferromagnetic", "kind_of_order_is_decided_in_this_method": false}, "notes_on_the_results": {"notes": ["With 2% less and more volume (steps of 0.02 in ln V), and the shape and atoms relaxed, in the same magnetic order, the pressure changes by +1.95 and −1.80 GPa, which is a bulk modulus of 93.7 GPa. Each 1% of volume changes a by 0.33% and c by 0.34%.", "The integral of the spin density's size, which is 0.11 μB per atom, changes by −3.50% when squeezed and by +3.63% when stretched, so d ln m/d ln V is 1.78.", "Its elastic constants didn't settle whether the structure is mechanically stable, and these results are for it with its symmetry kept.", "The remaining notes are on the crystal's structure and ground state.", "The magnetic order is undecided, since the lowest states are too close to rank with confidence. DFT often gives a metal weak moments that the real one lacks, so this one's may not be real."]}, "run_times": {"this_property": ["r²SCAN relaxation in a fixed cell, 5 runs (8 atoms, 576 k-points, spin-polarised): from 17 s (2 steps) to 46 s (3 steps) on 16 vCPUs (Intel Xeon), summing to 2.1 min."]}}